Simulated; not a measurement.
{"material": "amorphous Sn₀.₈Si₀.₂O₂ on GaN", "family": "amorphous insulators on GaN and silicon carbide", "design": {"channel": "GaN", "host": "Sn", "guest": "Si", "share": 0.2, "nitrogen": 0}, "what": "band alignment of amorphous Sn₀.₈Si₀.₂O₂ on GaN(0001)", "method": "The line-up is the mean of 10 stacks in r²SCAN, and the insulator's edges are the median of 6 vibrating cells in dielectric-dependent PBE0. All were quenched with the learned potential PET-MAD. The channel's edges are HSE06's, with spin–orbit coupling. The code is our DFT code, but for the channel's lattice and spin–orbit shift and the permittivity, which are VASP's. The interfaces are abrupt, with no interlayer. A stack has a gap if r²SCAN gives it over 0.3 eV at its one k-point. The others are averaged in, and the barriers are unsound if they are the majority. The optical permittivity is from r²SCAN in VASP.", "check_against_measurements": {"summary": "Barriers for holes were compared with 18 photoemission values from three groups, mostly of simple oxides on GaN. A change of insulator within one group's values was 0.63 eV off, against 1.03 eV for predicting no change, but among the metal oxides alone it was hardly better than predicting no change. Barriers for electrons failed the same check (1.6 eV off, no better than no change), and oxynitrides, the interface's own dipole and the other properties are unchecked.", "properties": {"barrier for holes": {"bar": "missed, with an error in a change of 0.63 eV, where 0.5 was allowed and predicting no change gives 1.03", "least_change_taken_as_resolved": "0.65 eV"}}, "failed": {"barrier for electrons": "an error in a change of 1.63 eV, against a bar of 0.50 and 1.60 for predicting no change"}}, "known_limit": "Against 12 measured cases on GaN and SiC, ten of this method's conduction edges were within about 0.8 eV, as often high as low. MgO's was about 3 eV too low, and that of an oxide of Al and Ti 1.5 eV too high. So a change in the barrier for electrons between insulators was no better than predicting none.", "caveats": ["By our own rule, a cell is partly crystallised if its cations' strongest Bragg peak is over half a perfect crystal's. Glassy ones have 0.15 to 0.4 of it, and some lie between.", "The hybrid's gaps of these glasses can miss those of real films by about 2 eV either way. Silica's is 9.9 eV against a measured 8.9 (Afanas'ev and Stesmans, 2000), and MgO's barriers on GaN are 2.3 eV for holes and 0.1 for electrons, against a measured 1.2 and 2.8 (Supardan and colleagues, 2019)."], "percent_of_stacks_with_a_gap": 100.0, "channel_gap_ev": 3.154, "values": {"electron_barrier_ev": -0.427, "hole_barrier_ev": 1.338, "insulator_gap_ev": 4.065, "density_g_cm3": 5.012, "optical_permittivity": 3.361}, "standard_errors_of_sampling": {"electron_barrier_ev": 0.1, "hole_barrier_ev": 0.113, "insulator_gap_ev": 0.085, "density_g_cm3": 0.074, "optical_permittivity": 0.034}, "partly_crystallised_but_counted_with_the_rest": {"stacks": "0 of 10", "cells_of_the_glass": "0 of 6"}, "definitions": "The barrier for holes is the channel's valence edge less the insulator's, and that for electrons is the insulator's conduction edge less the channel's. By our own rule, the glass's valence edge passes over one filled level for every 20 anions, which in oxides usually puts it 0.2 to 0.7 eV under the highest, and with nitrogen can put it further. Its conduction edge passes over up to as many empty levels that are spread over fewer than ten atoms.", "run_times": ["r²SCAN and HSE06 on the channel's crystal in our DFT code (4 atoms): 11 s on 16 vCPUs (Intel Xeon).", "melt, quench and vibrations of the glass with PET-MAD, 6 runs (105 atoms): 2,353 to 2,868 s each on 4 vCPUs (AMD EPYC).", "r²SCAN relaxation of the glass in our DFT code, 6 runs (105 atoms): 140 to 431 s each on 16 vCPUs (AMD EPYC, Intel Xeon).", "levels of the glass in our DFT code, once with HSE06 and twice with dielectric-dependent PBE0, 6 runs (105 atoms): 284 to 977 s each on 16 vCPUs (AMD EPYC, Intel Xeon).", "melt and quench of the insulator on the channel with PET-MAD, 10 runs (297 atoms): 939 to 1,932 s each on 16 vCPUs (AMD EPYC).", "r²SCAN relaxation of the stack in our DFT code, 10 runs (387 atoms): 397 to 1,516 s each on 16 vCPUs (Intel Xeon)."]}